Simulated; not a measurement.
{"material": "amorphous Ge₃₀Se₃₆Te₃₄", "nominal_atomic_percent": {"Ge": 30.0, "Se": 36.0, "Te": 34.0}, "how_its_cells_were_made": "A learned potential (a NEP) cooled 6 melts of about 100 atoms (starting temperature 1200 K) at 0.7 K/ps, under 0.3 GPa, and another, PET-MAD, annealed them. VASP, in r²SCAN+rVV10 without spin, then relaxed each glass's atoms and volume at 0 K. The melts were cooled under a load, which was chosen to bring six trial glasses near their measured densities. So fast a quench leaves more disorder than a real glass has, and the composition may really crystallise or unmix.", "cell": "Number 6 of 6. One cell's values scatter about the glass's.", "atoms_in_the_cell": {"Ge": 30, "Se": 36, "Te": 34}, "structure": {"method": "A learned potential's quench, last relaxed in r²SCAN+rVV10 by our DFT code.", "cubic_cell_side_angstrom": 14.844, "positions_angstrom": {"Ge": [[8.21, 14.47, 7.04], [5.31, 4.52, 12.34], [5.4, 8.45, 11.79], [3.53, 14.82, 4.0], [9.74, 12.77, 4.25], [13.76, 1.71, 7.01], [2.94, 10.08, 9.41], [10.94, 8.42, 13.57], [12.78, 5.66, 11.25], [2.34, 7.8, 6.43], [3.44, 4.71, 0.54], [2.2, 14.06, 7.22], [11.64, 14.43, 9.55], [10.08, 11.29, 7.49], [13.94, 3.07, 12.24], [3.69, 11.83, 2.47], [0.39, 6.69, 14.38], [5.62, 13.03, 9.8], [5.61, 13.73, 0.59], [14.72, 1.14, 14.52], [9.52, 9.06, 4.71], [14.65, 10.51, 12.89], [7.19, 7.12, 14.61], [7.42, 13.95, 12.46], [8.53, 7.18, 10.97], [13.86, 5.61, 5.56], [3.19, 1.11, 13.68], [12.0, 0.21, 2.04], [1.46, 12.05, 9.48], [10.34, 11.89, 11.9]], "Se": [[14.74, 12.33, 11.3], [2.62, 14.15, 9.56], [5.4, 1.18, 0.1], [5.56, 13.35, 3.01], [13.8, 0.51, 9.1], [8.3, 10.93, 3.87], [0.26, 1.02, 12.15], [2.92, 3.65, 13.32], [9.76, 5.76, 9.43], [3.93, 12.11, 0.08], [7.77, 13.11, 14.67], [11.43, 12.28, 5.85], [10.87, 12.94, 2.2], [2.79, 7.04, 0.45], [0.22, 4.93, 11.26], [6.77, 8.22, 9.82], [8.49, 14.77, 4.68], [7.89, 12.15, 7.42], [3.93, 10.32, 11.54], [5.19, 14.35, 11.86], [3.97, 6.64, 12.13], [12.26, 0.78, 5.43], [7.93, 12.44, 10.73], [9.68, 8.98, 7.14], [1.82, 0.85, 0.92], [9.95, 9.01, 11.5], [13.75, 3.29, 14.6], [0.64, 12.25, 7.22], [4.06, 9.62, 3.27], [4.27, 13.66, 6.14], [7.99, 5.7, 12.67], [11.97, 6.29, 13.42], [6.68, 9.27, 13.57], [13.19, 14.22, 0.13], [11.84, 3.43, 11.16], [1.97, 3.86, 2.17]], "Te": [[11.8, 11.68, 9.48], [12.95, 4.15, 7.59], [1.58, 12.93, 3.43], [5.3, 3.59, 5.5], [14.33, 8.69, 1.15], [4.84, 7.59, 6.87], [10.19, 1.06, 7.96], [7.28, 2.7, 9.72], [13.41, 5.01, 3.06], [0.88, 10.92, 0.39], [14.03, 0.72, 3.53], [1.73, 9.33, 4.37], [1.46, 1.54, 6.28], [1.63, 5.3, 5.86], [5.41, 2.45, 2.98], [8.48, 6.02, 6.42], [0.41, 8.19, 12.07], [7.78, 7.27, 4.01], [10.38, 2.22, 1.55], [4.99, 4.19, 9.66], [13.47, 8.27, 5.84], [2.04, 6.34, 3.05], [11.95, 7.04, 9.19], [11.37, 14.62, 12.23], [8.96, 1.22, 12.1], [6.05, 0.65, 8.2], [1.24, 8.19, 8.78], [11.91, 8.74, 3.64], [9.58, 7.91, 0.86], [5.96, 4.69, 1.37], [12.17, 10.76, 13.85], [8.07, 3.42, 5.74], [10.8, 4.07, 3.49], [4.6, 10.28, 7.39]]}}, "density": {"method": "The volume that VASP's r²SCAN+rVV10 gave after the learned potential's quench.", "known_error": "It was about 4% under the measured density in 32 chalcogenide glasses and films.", "g_per_cm3": 4.75}, "thermal_conductivity": {"method": "Calculated by the harmonic theory of Allen and Feldman, in r²SCAN+rVV10 without spin, by our plane-wave PAW DFT code. That relaxed the cell's atoms again at its volume, to 0.003 eV/Å, and found its force constants by perturbation theory, at 300 eV and Γ. They were interpolated to 4×4×4 wavevectors, with the long-ranged forces of the Born charges. A mode's diffusivity sums its couplings to the others by the heat flux, and we gave that sum's delta function a Gaussian's standard deviation of 0.34 meV, which is four spacings of the lower half of the modes. The modes have Bose–Einstein statistics, and the structure is frozen at every temperature. Anharmonicity, the long free paths of sound waves, any electrons' heat and a film's interfaces are left out.", "known_error": "It usually reads low, and it failed its check on changes. For about 35 chalcogenide glasses and films at room temperature, it gave a median of about 0.75 of the measured value, and 0.6 to 1.15 for eight in ten. Most bulk selenides read about 0.7, as did Ge₂Sb₂Te₅, the best-measured film, while one laboratory's films and two Te-rich glasses mostly read high. It followed the changes among bulk Ge–Ga–Se glasses, but among like tellurides it did worse than assuming none. Other temperatures are unchecked, and many such glasses soften or crystallise below 600 K.", "at_300_k_w_per_m_k": 0.129, "along_x_y_and_z_at_300_k_w_per_m_k": [0.121, 0.132, 0.135], "by_temperature_w_per_m_k": {"100 K": 0.12, "150 K": 0.125, "200 K": 0.128, "250 K": 0.129, "300 K": 0.129, "400 K": 0.13, "500 K": 0.13, "600 K": 0.131}}, "dielectric_response": {"method": "Perturbation theory in r²SCAN+rVV10 by our DFT code, on one shifted k-point, with the ions' part from the harmonic modes at Γ. One soft mode can dominate that part in a cell.", "known_error": "These weren't checked against measurements, and defect levels in a quenched cell's gap can inflate them. In 99 chalcogenide cells the electronic constant was a median 6% above that of a method in VASP, and the static one 9%. In this cell, the program warned that the k-points may be too few for this response.", "electronic_dielectric_constant": 10.4, "static_dielectric_constant": 16.5, "mean_born_charges_e": {"Ge": 2.4, "Se": -1.64, "Te": -0.39}}, "run_times": ["r²SCAN+rVV10 relaxation, perturbation theory with a field and Allen–Feldman sums in our DFT code (100 atoms): 2,698 s on 16 vCPUs (AMD EPYC)."]}